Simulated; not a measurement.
{"pair": "Ti–Mo", "atomic_numbers": [22, 42], "series": ["Short-range repulsion between Ti and another atom", "Short-range repulsion between Mo and another atom"], "about": "The energy of two neutral atoms as they're pushed together, over that of the separate atoms in the same method. It sets how an ion scatters and slows in plasma etching, sputtering and implantation. Each value is that of the lowest electronic state found with the nuclei at rest. A real collision can be too fast to stay in that state, and can eject electrons, and in a solid the neighbours change the last few eV.", "method": "All-electron calculations in PySCF, spin-unrestricted, with scalar relativity (spin-free X2C), Gaussian nuclei, density fitting and no spin–orbit coupling. The basis is Dyall's uncontracted all-electron triple-zeta one, to which we added even-tempered diffuse functions, and d and f functions in its gaps. It has no counterpoise correction. Of the functionals, r²SCAN is the main one, and only ωB97M-V has a term for dispersion.", "search": "At each distance r²SCAN searched the spins and the numbers of filled σ, π, δ and φ orbitals, in the like double-zeta basis, with real orbitals and the symmetry C2v. It moved one electron at a time, tried the neighbouring distances' configurations and orbitals, and tried opposite spins on the two atoms. The other methods ranked up to twelve of its configurations within 2 eV of its lowest, in that basis. Its own lowest few and each of theirs were then run in the triple-zeta basis, where each method gives its lowest. They all start from r²SCAN's orbitals, so they can miss a state that it puts higher or lacks, as where Hartree–Fock would part the two spins further, or slide into another of the same symmetry. No solution's stability was tested, so one may be a saddle point, and too high. For each free atom, up to eight within 2 eV were run in every method. A d-block atom was also run from every high-spin filling of its s and d orbitals, and of their hybrids. Under about 100 eV, Hartree–Fock then made a like search of its own for the pair, and gives the lower of its two results. MP2 and CCSD(T) weren't run on that search's states.", "correlated_methods": "CCSD(T) is unrestricted MP2 in the triple-zeta basis, plus the difference between CCSD(T) and MP2 in the double-zeta one, without its highest empty orbitals. For the pair it's the lowest over the configurations that are lowest in r²SCAN, ωB97M-V or MP2. A run with an amplitude over 0.6 has broken down, and isn't counted, for the pair or for an atom. CCSD(T) also needs the same Hartree–Fock determinant in both bases. So under 100 eV it isn't given where a jump in the difference between their MP2 correlation energies suggests otherwise, as at about 0.2% of points. MP2 and CCSD(T) correlate the outer 36 of the 64 electrons, and are given only at distances where a gap still lies between those and the rest. In MP2 tests of four heavy pairs that freeze shallow shells, that raised the repulsion by up to 4% at 20 to 110 eV, and by up to 16% at a few eV.", "formulas": "ZBL, Kr–C and Molière aren't calculations of this pair. They're the general screened Coulomb formulas that simulators of sputtering and implantation use, with the last two on Firsov's screening length, as in SDTrimSP's manual (Mutzke et al., report IPP 2019-02).", "numerical_checks": "A sample of 89 pairs was searched again, about twice as widely. Atoms with open d shells are the hardest to search, and there is one such atom in 39 of those pairs, and two in 14. Of the sample's 1845 distances, the second search was over 0.05 eV lower at 5 (at worst by 0.08 eV, for Mg–La at 2.2 Å, or 4% of its energy of 2.11 eV), and the first at 4 (at worst by 0.12 eV, for Br–Zr at 2 Å, or 7.1% of its energy of -1.67 eV). At 24 test geometries of 12 pairs, a much finer grid, exact integrals on the same density, and dropping fewer nearly dependent functions each moved r²SCAN's repulsion by at most 0.004 eV, and at most 0.7%.", "lab_check": "This sort of pair hasn't been checked against measurements, which we have only for pairs of noble gases. Pairs of noble gases missed our check against 26 curves of 14 pairs, which were fitted to the scattering of fast beams between 1954 and 1974, and mostly come from one review (Leonas, Sov. Phys. Usp. 15, 266 (1973)). At the middles of those curves, from 0.4 to 78 eV, r²SCAN's closest approach is off by a mean 5.4% (the mark was 5%, the signed mean is +3.7% and the worst 13%), CCSD(T)'s by 5.4% and the ZBL formula's by 9.7%. In its changes between pairs, of a mean 0.61 Å, r²SCAN is off by 21% (the mark was a third), with the right sign in 219 of the 222 over 0.1 Å.", "doubts": ["CCSD(T) puts the free Ti atom's configuration that is lowest in r²SCAN 0.9 eV over another. So the two methods' curves end in unlike atoms, and r²SCAN's last few eV are less sure, as are the formulas' errors against them.", "Some of these results are doubtful; see the notes after them."], "free_atoms_in_r²SCAN": {"Ti": {"spin": 4, "highest_filled_level_eV": -2.77, "spin_in_other_methods": {"PBE0": 2, "ωB97M-V": 2, "Hartree–Fock": 2, "MP2": 2, "CCSD(T)": 2}}, "Mo": {"spin": 6, "highest_filled_level_eV": -4.82}}, "energies_eV": [{"distance_Å": 0.25, "r²SCAN": 9598.6, "LDA": 9575.4, "PBE0": 9593.2, "ωB97M-V": 9598.2, "Hartree–Fock": 9610.1, "ZBL": 9704.7, "Kr–C": 9565.2, "Molière": 9563.2}, {"distance_Å": 0.3, "r²SCAN": 6388.6, "LDA": 6367.7, "PBE0": 6384.4, "ωB97M-V": 6388.7, "Hartree–Fock": 6402.4, "ZBL": 6296.3, "Kr–C": 6250.1, "Molière": 6468.0}, {"distance_Å": 0.35, "r²SCAN": 4301.9, "LDA": 4286.2, "PBE0": 4298.9, "ωB97M-V": 4302.1, "Hartree–Fock": 4311.6, "MP2": 4305.4, "CCSD(T)": 4306.9, "ZBL": 4263.6, "Kr–C": 4252.7, "Molière": 4578.3}, {"distance_Å": 0.4, "r²SCAN": 2980.5, "LDA": 2967.5, "PBE0": 2978.4, "ωB97M-V": 2980.7, "Hartree–Fock": 2989.1, "MP2": 2982.1, "CCSD(T)": 2983.8, "ZBL": 2985.3, "Kr–C": 2984.3, "Molière": 3346.4}, {"distance_Å": 0.45, "r²SCAN": 2140.6, "LDA": 2129.2, "PBE0": 2139.2, "ωB97M-V": 2140.6, "Hartree–Fock": 2149.8, "MP2": 2140.3, "CCSD(T)": 2142.6, "ZBL": 2147.3, "Kr–C": 2146.8, "Molière": 2503.2}, {"distance_Å": 0.5, "r²SCAN": 1573.9, "LDA": 1563.2, "PBE0": 1572.4, "ωB97M-V": 1573.6, "Hartree–Fock": 1582.6, "MP2": 1572.8, "CCSD(T)": 1575.3, "ZBL": 1578.9, "Kr–C": 1576.4, "Molière": 1904.8}, {"distance_Å": 0.6, "r²SCAN": 895.6, "LDA": 887.0, "PBE0": 894.4, "ωB97M-V": 895.4, "Hartree–Fock": 903.4, "MP2": 895.0, "CCSD(T)": 897.0, "ZBL": 899.0, "Kr–C": 893.2, "Molière": 1143.6}, {"distance_Å": 0.7, "r²SCAN": 523.8, "LDA": 516.7, "PBE0": 523.2, "ωB97M-V": 523.9, "Hartree–Fock": 532.5, "MP2": 523.0, "CCSD(T)": 525.0, "ZBL": 539.3, "Kr–C": 533.0, "Molière": 709.6}, {"distance_Å": 0.8, "r²SCAN": 299.4, "LDA": 293.4, "PBE0": 299.0, "ωB97M-V": 299.7, "Hartree–Fock": 307.8, "MP2": 296.8, "CCSD(T)": 300.3, "ZBL": 336.3, "Kr–C": 330.7, "Molière": 450.3}, {"distance_Å": 0.9, "r²SCAN": 173.1, "LDA": 167.9, "PBE0": 172.8, "ωB97M-V": 173.3, "Hartree–Fock": 182.2, "MP2": 170.2, "CCSD(T)": 173.8, "ZBL": 216.1, "Kr–C": 211.3, "Molière": 290.6}, {"distance_Å": 1.0, "r²SCAN": 101.7, "LDA": 96.98, "PBE0": 101.4, "ωB97M-V": 101.9, "Hartree–Fock": 110.7, "MP2": 98.8, "CCSD(T)": 102.4, "ZBL": 142.3, "Kr–C": 138.1, "Molière": 189.9}, {"distance_Å": 1.1, "r²SCAN": 59.82, "LDA": 55.46, "PBE0": 59.67, "ωB97M-V": 60.09, "Hartree–Fock": 68.94, "MP2": 56.74, "CCSD(T)": 60.41, "ZBL": 95.71, "Kr–C": 91.78, "Molière": 125.3}, {"distance_Å": 1.2, "r²SCAN": 34.4, "LDA": 30.22, "PBE0": 34.29, "ωB97M-V": 34.68, "Hartree–Fock": 43.65, "MP2": 30.92, "CCSD(T)": 34.8, "ZBL": 65.56, "Kr–C": 61.84, "Molière": 83.42}, {"distance_Å": 1.3, "r²SCAN": 18.72, "LDA": 14.66, "PBE0": 18.66, "ωB97M-V": 19.02, "Hartree–Fock": 28.06, "MP2": 14.75, "CCSD(T)": 18.9, "ZBL": 45.66, "Kr–C": 42.1, "Molière": 55.91}, {"distance_Å": 1.4, "r²SCAN": 9.222, "LDA": 5.261, "PBE0": 9.24, "ωB97M-V": 9.557, "Hartree–Fock": 18.18, "MP2": 4.74, "CCSD(T)": 9.199, "ZBL": 32.29, "Kr–C": 28.91, "Molière": 37.7}, {"distance_Å": 1.5, "r²SCAN": 3.775, "LDA": -0.092, "PBE0": 3.896, "ωB97M-V": 4.192, "Hartree–Fock": 12.4, "MP2": -1.198, "CCSD(T)": 3.591, "ZBL": 23.16, "Kr–C": 19.98, "Molière": 25.55}, {"distance_Å": 1.6, "r²SCAN": 0.537, "LDA": -2.891, "PBE0": 0.816, "ωB97M-V": 1.358, "Hartree–Fock": 8.764, "MP2": -4.42, "CCSD(T)": 0.666, "ZBL": 16.82, "Kr–C": 13.89, "Molière": 17.4}, {"distance_Å": 1.8, "r²SCAN": -1.57, "LDA": -4.885, "PBE0": -1.365, "ωB97M-V": -0.889, "Hartree–Fock": 5.205, "MP2": -4.813, "CCSD(T)": -1.617, "ZBL": 9.189, "Kr–C": 6.805, "Molière": 8.153}, {"distance_Å": 2.0, "r²SCAN": -1.968, "LDA": -5.107, "PBE0": -1.703, "ωB97M-V": -1.163, "Hartree–Fock": 3.298, "MP2": -0.61, "CCSD(T)": -2.068, "ZBL": 5.22, "Kr–C": 3.38, "Molière": 3.869}], "closest_approach": {"about": "The turning point of a head-on collision with that energy in the centre-of-mass frame, by interpolating each method's energies.", "values": [{"energy_eV": 1, "distance_Å": {"r²SCAN": 1.579, "LDA": 1.474, "PBE0": 1.591, "ωB97M-V": 1.619, "MP2": 1.456, "CCSD(T)": 1.584, "ZBL": 2.65, "Kr–C": 2.355, "Molière": 2.37}, "formulas'_errors_in_%_of_r²SCAN's_distance": {"ZBL": 67.8, "Kr–C": 49.2, "Molière": 50.1}, "of_the_methods_but_Hartree–Fock": {"spread_in_%_of_r²SCAN's_distance": 10.3, "against_ZBL": "all stop the atoms closer together"}}, {"energy_eV": 3, "distance_Å": {"r²SCAN": 1.519, "LDA": 1.435, "PBE0": 1.523, "ωB97M-V": 1.534, "MP2": 1.424, "CCSD(T)": 1.516, "ZBL": 2.208, "Kr–C": 2.034, "Molière": 2.069}, "formulas'_errors_in_%_of_r²SCAN's_distance": {"ZBL": 45.3, "Kr–C": 33.9, "Molière": 36.2}, "of_the_methods_but_Hartree–Fock": {"spread_in_%_of_r²SCAN's_distance": 7.3, "against_ZBL": "all stop the atoms closer together"}}, {"energy_eV": 10, "distance_Å": {"r²SCAN": 1.389, "LDA": 1.343, "PBE0": 1.389, "ωB97M-V": 1.394, "Hartree–Fock": 1.56, "MP2": 1.341, "CCSD(T)": 1.389, "ZBL": 1.771, "Kr–C": 1.692, "Molière": 1.746}, "formulas'_errors_in_%_of_r²SCAN's_distance": {"ZBL": 27.5, "Kr–C": 21.8, "Molière": 25.7}, "of_the_methods_but_Hartree–Fock": {"spread_in_%_of_r²SCAN's_distance": 3.8, "against_ZBL": "all stop the atoms closer together"}}, {"energy_eV": 30, "distance_Å": {"r²SCAN": 1.224, "LDA": 1.201, "PBE0": 1.223, "ωB97M-V": 1.225, "Hartree–Fock": 1.285, "MP2": 1.205, "CCSD(T)": 1.225, "ZBL": 1.422, "Kr–C": 1.39, "Molière": 1.459}, "formulas'_errors_in_%_of_r²SCAN's_distance": {"ZBL": 16.2, "Kr–C": 13.6, "Molière": 19.2}, "of_the_methods_but_Hartree–Fock": {"spread_in_%_of_r²SCAN's_distance": 2.0, "against_ZBL": "all stop the atoms closer together"}}, {"energy_eV": 100, "distance_Å": {"r²SCAN": 1.003, "LDA": 0.994, "PBE0": 1.003, "ωB97M-V": 1.004, "Hartree–Fock": 1.021, "MP2": 0.998, "CCSD(T)": 1.004, "ZBL": 1.089, "Kr–C": 1.079, "Molière": 1.155}, "formulas'_errors_in_%_of_r²SCAN's_distance": {"ZBL": 8.5, "Kr–C": 7.5, "Molière": 15.2}, "of_the_methods_but_Hartree–Fock": {"spread_in_%_of_r²SCAN's_distance": 1.0, "against_ZBL": "all stop the atoms closer together"}}, {"energy_eV": 300, "distance_Å": {"r²SCAN": 0.8, "LDA": 0.796, "PBE0": 0.799, "ωB97M-V": 0.8, "Hartree–Fock": 0.805, "MP2": 0.798, "CCSD(T)": 0.8, "ZBL": 0.825, "Kr–C": 0.821, "Molière": 0.893}, "formulas'_errors_in_%_of_r²SCAN's_distance": {"ZBL": 3.2, "Kr–C": 2.7, "Molière": 11.6}, "of_the_methods_but_Hartree–Fock": {"spread_in_%_of_r²SCAN's_distance": 0.5, "against_ZBL": "all stop the atoms closer together"}}, {"energy_eV": 1000, "distance_Å": {"r²SCAN": 0.58, "LDA": 0.578, "PBE0": 0.58, "ωB97M-V": 0.58, "Hartree–Fock": 0.581, "MP2": 0.58, "CCSD(T)": 0.58, "ZBL": 0.58, "Kr–C": 0.579, "Molière": 0.628}, "formulas'_errors_in_%_of_r²SCAN's_distance": {"ZBL": 0.1, "Kr–C": -0.1, "Molière": 8.2}, "of_the_methods_but_Hartree–Fock": {"spread_in_%_of_r²SCAN's_distance": 0.3, "against_ZBL": "all stop the atoms closer together"}}, {"energy_eV": 3000, "distance_Å": {"r²SCAN": 0.3991, "LDA": 0.3984, "PBE0": 0.399, "ωB97M-V": 0.3991, "Hartree–Fock": 0.3995, "MP2": 0.3991, "CCSD(T)": 0.3992, "ZBL": 0.3993, "Kr–C": 0.3992, "Molière": 0.4184}, "formulas'_errors_in_%_of_r²SCAN's_distance": {"ZBL": 0.1, "Kr–C": 0.0, "Molière": 4.9}, "of_the_methods_but_Hartree–Fock": {"spread_in_%_of_r²SCAN's_distance": 0.2, "against_ZBL": "all stop the atoms closer together"}}]}, "momentum_transfer_cross_section": {"about": "The classical scattering integral of 1 − cos θ over the impact area, at that energy in the centre-of-mass frame, by our own quadrature. A calculated curve counts only where it's positive, so the pair's attraction is left out. The nuclear stopping is the energy that the moving atom loses to one at rest, integrated over the impact area, and so is that area times half its loss in a head-on collision. It's for the elements' mean masses, and leaves out electronic stopping.", "values": [{"energy_eV": 100, "area_Å²": {"r²SCAN": 3.62, "LDA": 3.55, "PBE0": 3.62, "ωB97M-V": 3.62, "MP2": 3.58, "CCSD(T)": 3.63, "ZBL": 4.38, "Kr–C": 4.28, "Molière": 4.84}, "formulas'_errors_in_%_of_r²SCAN's_area": {"ZBL": 21.0, "Kr–C": 18.3, "Molière": 33.8}, "nuclear_stopping": {"Ti on Mo": {"energy_in_the_laboratory_eV": 150, "eV_Å²": {"r²SCAN": 241.0, "ZBL": 292.0}}, "Mo on Ti": {"energy_in_the_laboratory_eV": 300, "eV_Å²": {"r²SCAN": 483.0, "ZBL": 585.0}}}}, {"energy_eV": 300, "area_Å²": {"r²SCAN": 2.36, "LDA": 2.34, "PBE0": 2.36, "ωB97M-V": 2.36, "MP2": 2.35, "CCSD(T)": 2.37, "ZBL": 2.59, "Kr–C": 2.57, "Molière": 3.0}, "formulas'_errors_in_%_of_r²SCAN's_area": {"ZBL": 9.8, "Kr–C": 8.7, "Molière": 27.2}, "nuclear_stopping": {"Ti on Mo": {"energy_in_the_laboratory_eV": 450, "eV_Å²": {"r²SCAN": 471.0, "ZBL": 517.0}}, "Mo on Ti": {"energy_in_the_laboratory_eV": 901, "eV_Å²": {"r²SCAN": 945.0, "ZBL": 1040.0}}}}, {"energy_eV": 1000, "area_Å²": {"r²SCAN": 1.33, "LDA": 1.32, "PBE0": 1.32, "ωB97M-V": 1.33, "MP2": 1.33, "CCSD(T)": 1.33, "ZBL": 1.34, "Kr–C": 1.33, "Molière": 1.58}, "formulas'_errors_in_%_of_r²SCAN's_area": {"ZBL": 0.8, "Kr–C": 0.3, "Molière": 18.9}, "nuclear_stopping": {"Ti on Mo": {"energy_in_the_laboratory_eV": 1499, "eV_Å²": {"r²SCAN": 883.0, "ZBL": 889.0}}, "Mo on Ti": {"energy_in_the_laboratory_eV": 3005, "eV_Å²": {"r²SCAN": 1770.0, "ZBL": 1780.0}}}}, {"energy_eV": 3000, "area_Å²": {"r²SCAN": 0.666, "LDA": 0.664, "PBE0": 0.666, "ωB97M-V": 0.666, "MP2": 0.666, "CCSD(T)": 0.666, "ZBL": 0.663, "Kr–C": 0.663, "Molière": 0.756}, "formulas'_errors_in_%_of_r²SCAN's_area": {"ZBL": -0.5, "Kr–C": -0.5, "Molière": 13.6}, "nuclear_stopping": {"Ti on Mo": {"energy_in_the_laboratory_eV": 4497, "eV_Å²": {"r²SCAN": 1330.0, "ZBL": 1320.0}}, "Mo on Ti": {"energy_in_the_laboratory_eV": 9014, "eV_Å²": {"r²SCAN": 2670.0, "ZBL": 2650.0}}}}]}, "electronic_states": {"about": "In r²SCAN. The screening is the energy as a share of the bare nuclei's repulsion. The spin is the excess of electrons with one spin over those with the other, or 2S. Where S² is well over S(S + 1), the determinant mixes several spin states, and its spin needn't be the true ground state's. Other methods' spins are given where their lowest configuration's differs. A dipole is positive if the second atom's end is. The next configuration's energy is over the lowest's, and is given only where one that was run lies within 1 eV. It has to differ in its numbers of σ, π, δ or φ electrons, or of doubly filled orbitals.", "values": [{"distance_Å": 0.25, "screening": 0.18, "electrons": "26 σ, 26 π, 12 δ", "spin": 2, "S²": 2.03, "highest_filled_level_eV": -5.66, "dipole_D": 2.63, "starts_tried": 11}, {"distance_Å": 0.3, "screening": 0.144, "electrons": "26 σ, 26 π, 12 δ", "spin": 2, "S²": 2.03, "highest_filled_level_eV": -5.5, "dipole_D": 2.24, "next_configuration_eV": 0.71, "starts_tried": 14}, {"distance_Å": 0.35, "screening": 0.113, "electrons": "27 σ, 26 π, 11 δ", "spin": 4, "S²": 6.01, "highest_filled_level_eV": -4.54, "dipole_D": 0.38, "starts_tried": 23}, {"distance_Å": 0.4, "screening": 0.0896, "electrons": "27 σ, 27 π, 10 δ", "spin": 4, "S²": 6.01, "highest_filled_level_eV": -5.04, "dipole_D": -0.82, "next_configuration_eV": 0.54, "starts_tried": 27}, {"distance_Å": 0.45, "screening": 0.0724, "electrons": "27 σ, 28 π, 9 δ", "spin": 2, "S²": 2.01, "highest_filled_level_eV": -4.18, "dipole_D": -1.95, "spin_in_other_methods": {"ωB97M-V": 0, "Hartree–Fock": 0, "MP2": 0, "CCSD(T)": 0}, "next_configuration_eV": 0.52, "starts_tried": 15}, {"distance_Å": 0.5, "screening": 0.0591, "electrons": "28 σ, 28 π, 8 δ", "spin": 0, "S²": 0.0, "highest_filled_level_eV": -3.68, "dipole_D": -4.54, "starts_tried": 14}, {"distance_Å": 0.6, "screening": 0.0404, "electrons": "28 σ, 28 π, 8 δ", "spin": 0, "S²": 0.0, "highest_filled_level_eV": -3.21, "dipole_D": -5.01, "starts_tried": 9}, {"distance_Å": 0.7, "screening": 0.0276, "electrons": "28 σ, 28 π, 8 δ", "spin": 0, "S²": 0.0, "highest_filled_level_eV": -3.01, "dipole_D": -3.29, "starts_tried": 8}, {"distance_Å": 0.8, "screening": 0.018, "electrons": "28 σ, 28 π, 8 δ", "spin": 0, "S²": 0.05, "highest_filled_level_eV": -3.28, "dipole_D": -1.57, "spin_in_other_methods": {"Hartree–Fock": 2}, "next_configuration_eV": 0.92, "starts_tried": 8}, {"distance_Å": 0.9, "screening": 0.0117, "electrons": "28 σ, 28 π, 8 δ", "spin": 0, "S²": 0.0, "highest_filled_level_eV": -4.5, "dipole_D": 0.45, "starts_tried": 6}, {"distance_Å": 1.0, "screening": 0.00764, "electrons": "28 σ, 28 π, 8 δ", "spin": 0, "S²": 0.0, "highest_filled_level_eV": -5.7, "dipole_D": 1.03, "starts_tried": 6}, {"distance_Å": 1.1, "screening": 0.00495, "electrons": "28 σ, 28 π, 8 δ", "spin": 0, "S²": 0.0, "highest_filled_level_eV": -4.62, "dipole_D": 0.72, "starts_tried": 8}, {"distance_Å": 1.2, "screening": 0.0031, "electrons": "28 σ, 28 π, 8 δ", "spin": 0, "S²": 0.0, "highest_filled_level_eV": -3.64, "dipole_D": 0.19, "starts_tried": 27}, {"distance_Å": 1.3, "screening": 0.00183, "electrons": "28 σ, 28 π, 8 δ", "spin": 0, "S²": 0.0, "highest_filled_level_eV": -3.01, "dipole_D": -0.31, "starts_tried": 27}, {"distance_Å": 1.4, "screening": 0.00097, "electrons": "28 σ, 28 π, 8 δ", "spin": 0, "S²": 0.0, "highest_filled_level_eV": -2.62, "dipole_D": -0.74, "spin_in_other_methods": {"Hartree–Fock": 2}, "next_configuration_eV": 0.63, "starts_tried": 28}, {"distance_Å": 1.5, "screening": 0.000426, "electrons": "28 σ, 28 π, 8 δ", "spin": 0, "S²": 0.0, "highest_filled_level_eV": -2.39, "dipole_D": -1.08, "spin_in_other_methods": {"Hartree–Fock": 2}, "next_configuration_eV": 0.06, "starts_tried": 36}, {"distance_Å": 1.6, "screening": 6.46e-05, "electrons": "29 σ, 28 π, 7 δ", "spin": 2, "S²": 2.0, "highest_filled_level_eV": -3.52, "dipole_D": -1.24, "spin_in_other_methods": {"MP2": 0, "CCSD(T)": 0}, "next_configuration_eV": 0.44, "starts_tried": 30}, {"distance_Å": 1.8, "screening": -0.000212, "electrons": "30 σ, 28 π, 6 δ", "spin": 2, "S²": 2.29, "highest_filled_level_eV": -3.91, "dipole_D": -0.45, "spin_in_other_methods": {"MP2": 0}, "next_configuration_eV": 0.0, "starts_tried": 29}, {"distance_Å": 2.0, "screening": -0.000296, "electrons": "30 σ, 28 π, 6 δ", "spin": 2, "S²": 2.41, "highest_filled_level_eV": -4.06, "dipole_D": -0.6, "next_configuration_eV": 0.39, "starts_tried": 35}]}, "convergence_with_the_basis": [{"distance_Å": 0.4, "r²SCAN_eV": {"double_zeta": 3006.1, "triple_zeta": 2980.5, "quadruple_zeta": 2977.4}, "triple_over_quadruple_in_%": 0.1}, {"distance_Å": 0.8, "r²SCAN_eV": {"double_zeta": 303.7, "triple_zeta": 299.4, "quadruple_zeta": 298.3}, "triple_over_quadruple_in_%": 0.4}, {"distance_Å": 1.2, "r²SCAN_eV": {"double_zeta": 35.12, "triple_zeta": 34.4, "quadruple_zeta": 34.11}, "triple_over_quadruple_in_%": 0.9}, {"distance_Å": 1.5, "r²SCAN_eV": {"double_zeta": 3.946, "triple_zeta": 3.775, "quadruple_zeta": 3.726}, "triple_over_quadruple_in_%": 1.3}], "against_VASP": {"about": "How close VASP's PAW files can come. These are other runs than those above: r²SCAN without spin and with Fermi smearing of 0.3 eV, for the pair and its atoms, so that both codes treat spin and occupations alike. The values are free energies. VASP had its PBE-made files, a cubic box of 11 Å and the stated cutoff. Its error is against PySCF with all electrons, and includes those of its frozen cores, its overlapping spheres, its cutoff and its box, and that of PySCF's basis. The box's reached 3.5% in tests with Cs, at 3 eV. VASP's error is given as a percentage only where the all-electron repulsion is over 3 eV. A null is a run that didn't converge or finish, as VASP's may not where its spheres overlap far.", "values": [{"distance_Å": 0.9, "all_electrons_eV": 168.3, "VASP_eV": {"Ti and Mo at 400 eV": 52.86, "Ti_pv and Mo_pv at 400 eV": 176.2, "Ti_sv_GW and Mo_sv_GW at 900 eV": 190.2}, "error_in_%": {"Ti and Mo at 400 eV": -68.6, "Ti_pv and Mo_pv at 400 eV": 4.7, "Ti_sv_GW and Mo_sv_GW at 900 eV": 13.0}}, {"distance_Å": 1.0, "all_electrons_eV": 96.88, "VASP_eV": {"Ti and Mo at 400 eV": 31.51, "Ti_pv and Mo_pv at 400 eV": 103.9, "Ti_sv_GW and Mo_sv_GW at 900 eV": 107.7}, "error_in_%": {"Ti and Mo at 400 eV": -67.5, "Ti_pv and Mo_pv at 400 eV": 7.2, "Ti_sv_GW and Mo_sv_GW at 900 eV": 11.1}}, {"distance_Å": 1.1, "all_electrons_eV": 55.04, "VASP_eV": {"Ti and Mo at 400 eV": 16.61, "Ti_pv and Mo_pv at 400 eV": 56.85, "Ti_sv_GW and Mo_sv_GW at 900 eV": 59.5}, "error_in_%": {"Ti and Mo at 400 eV": -69.8, "Ti_pv and Mo_pv at 400 eV": 3.3, "Ti_sv_GW and Mo_sv_GW at 900 eV": 8.1}}, {"distance_Å": 1.2, "all_electrons_eV": 29.6, "VASP_eV": {"Ti and Mo at 400 eV": 6.492, "Ti_pv and Mo_pv at 400 eV": 28.95, "Ti_sv_GW and Mo_sv_GW at 900 eV": 31.37}, "error_in_%": {"Ti and Mo at 400 eV": -78.1, "Ti_pv and Mo_pv at 400 eV": -2.2, "Ti_sv_GW and Mo_sv_GW at 900 eV": 6.0}}, {"distance_Å": 1.3, "all_electrons_eV": 13.85, "VASP_eV": {"Ti and Mo at 400 eV": -0.081, "Ti_pv and Mo_pv at 400 eV": 13.02, "Ti_sv_GW and Mo_sv_GW at 900 eV": 14.51}, "error_in_%": {"Ti and Mo at 400 eV": -100.6, "Ti_pv and Mo_pv at 400 eV": -5.9, "Ti_sv_GW and Mo_sv_GW at 900 eV": 4.8}}, {"distance_Å": 1.4, "all_electrons_eV": 4.215, "VASP_eV": {"Ti and Mo at 400 eV": -4.102, "Ti_pv and Mo_pv at 400 eV": 3.983, "Ti_sv_GW and Mo_sv_GW at 900 eV": 4.402}, "error_in_%": {"Ti and Mo at 400 eV": -197.3, "Ti_pv and Mo_pv at 400 eV": -5.5, "Ti_sv_GW and Mo_sv_GW at 900 eV": 4.4}}, {"distance_Å": 1.5, "all_electrons_eV": -1.434, "VASP_eV": {"Ti and Mo at 400 eV": -6.359, "Ti_pv and Mo_pv at 400 eV": -1.143, "Ti_sv_GW and Mo_sv_GW at 900 eV": -1.422}}, {"distance_Å": 1.6, "all_electrons_eV": -4.525, "VASP_eV": {"Ti and Mo at 400 eV": -7.439, "Ti_pv and Mo_pv at 400 eV": -3.973, "Ti_sv_GW and Mo_sv_GW at 900 eV": -4.547}}, {"distance_Å": 1.8, "all_electrons_eV": -6.667, "VASP_eV": {"Ti and Mo at 400 eV": -7.734, "Ti_pv and Mo_pv at 400 eV": -6.181, "Ti_sv_GW and Mo_sv_GW at 900 eV": -6.676}}, {"distance_Å": 2.0, "all_electrons_eV": -6.646, "VASP_eV": {"Ti and Mo at 400 eV": -7.08, "Ti_pv and Mo_pv at 400 eV": -6.449, "Ti_sv_GW and Mo_sv_GW at 900 eV": -6.65}}, {"distance_Å": 2.2, "all_electrons_eV": -5.859, "VASP_eV": {"Ti and Mo at 400 eV": -6.034, "Ti_pv and Mo_pv at 400 eV": -5.79, "Ti_sv_GW and Mo_sv_GW at 900 eV": -5.86}}]}, "notes_on_the_results": {"doubts": ["At 1.2, 1.3, 1.4, 1.5, 1.6, 1.8 Å MP2 is over 1.5 eV and over 10% from CCSD(T), so its second order isn't enough there."]}, "run_times": ["a free atom's levels in PySCF, in r²SCAN and then Hartree–Fock, to choose its frozen core, 2 runs (1 atoms): 5 to 10 s each on 16 vCPUs (AMD EPYC).", "all-electron runs of a free atom in PySCF: a search of its configurations in r²SCAN, and then LDA, PBE0, ωB97M-V, Hartree–Fock, MP2 and CCSD(T), 2 runs (1 atoms): 135 to 226 s each on 16 vCPUs (AMD EPYC).", "all-electron runs of the pair at each distance in PySCF: a search of its configurations in r²SCAN, and then LDA, PBE0, ωB97M-V, Hartree–Fock, MP2 and CCSD(T) (2 atoms): 10,330 s on 32 vCPUs (AMD EPYC).", "a search of the pair's configurations, in all-electron Hartree–Fock in PySCF (2 atoms): 3,521 s on 16 vCPUs (Intel Xeon).", "all-electron runs of a free atom in PySCF, from each high-spin filling of its s and d orbitals: r²SCAN, LDA, PBE0, ωB97M-V, Hartree–Fock, MP2 and CCSD(T), 2 runs (1 atoms): 83 to 265 s each on 16 vCPUs (Intel Xeon).", "a wider search of the pair's configurations, in all-electron r²SCAN in PySCF (2 atoms): 2,860 s on 32 vCPUs (Intel Xeon).", "all-electron r²SCAN single points without spin in PySCF, of the pair and its atoms (2 atoms): 208 s on 16 vCPUs (AMD EPYC)."]}